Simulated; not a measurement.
{"formula": "Fe2Ni8Cu", "space_group": "C2/m", "property": "orbital make-up of the electronic states", "method": {"name": "r²SCAN, with Löwdin's projections of the states", "program": "our DFT code", "known_error": "In our tests on 61 crystals, our DFT code and VASP agreed within 0.05 eV on a centre and 1 point on a share nine times in ten, but another choice of orbitals often changes a share by 10 to 60% of itself, and typically moves a centre by 0.1 eV, or by 0.3 for an early metal's d and 0.7 for a metal's p."}, "notes": ["Our DFT code projects the states on free atoms' orbitals, made orthogonal by Löwdin's method, and our own script averages over energy, so counts and shares are approximate.", "A shell's centre is the mean energy of the middle 80% of its filled states, over all its element's atoms, and its marks are the means around their 10% and 90% points. Its count includes its share of the bonds, so a formally empty shell has one too.", "Energies are from the Fermi level, and states are counted down to −12 eV. A shell may have gaps between its marks, so its centre is a mean and needn't be a level. Weight in a distant band can pull a mark far out, and the centre too.", "Densities of states are of both spins, and are converged to about 5%, except beside narrow peaks and in dips. Those at the Fermi level are averaged over about 0.1 eV, so beside a steep edge they take in its tail.", "The rest of the states lies in shells that aren't named, such as most elements' outer s, or in no orbital, as between the atoms. Most metals' empty p shells aren't projected on, so their neighbours' counts and shares take in part of that weight.", "The remaining notes are on the crystal's structure and ground state.", "r²SCAN puts the magnetic metals Cr, Fe and Co too low in energy beside many of their compounds, so one that has been made can seem unstable, most of all where that element is among its competing phases.", "r²SCAN can give a metal moments that are too large, or that the real one lacks, and can choose the wrong order."], "structure": {"cell": {"a": 12.669, "b": 3.53, "c": 5.504, "beta": 104.67}, "sites": [["Fe", "4i", 0.3609, 0, 0.8145], ["Ni", "4i", 0.0895, 0, 0.4558], ["Ni", "4i", 0.1818, 0, 0.9046], ["Ni", "4i", 0.2715, 0, 0.3635], ["Ni", "4i", 0.4537, 0, 0.2715], ["Cu", "2a", 0, 0, 0]], "relaxed_in": "r²SCAN", "starting_structure": "a calculated one from the Alexandria database"}, "values": {"filled_shells": {"Fe 3d": {"electrons_per_atom": 6.6, "centre_eV": -3.5, "lower_mark_eV": -5.3, "upper_mark_eV": -1.2}, "Ni 3d": {"electrons_per_atom": 8.8, "centre_eV": -2.24, "lower_mark_eV": -4.2, "upper_mark_eV": -0.8}, "Cu 3d": {"electrons_per_atom": 9.7, "centre_eV": -3.35, "lower_mark_eV": -4.8, "upper_mark_eV": -1.6}}, "states_at_the_fermi_level_per_eV_per_atom": 0.85, "mean_states_per_eV_per_atom_in_ranges_from_the_fermi_level": {"−1.5 to 0 eV": 1.63, "−0.3 to 0 eV": 0.95, "0 to 0.3 eV": 0.73, "0 to 1.5 eV": 0.78}, "shares_at_the_fermi_level_percent": {"Ni 3d": 75, "Fe 3d": 10, "Cu 3d": 2, "the rest": 12}, "states_at_the_fermi_level_per_eV_per_atom_of_its_element": {"Fe 3d": 0.49, "Ni 3d": 0.88, "Cu 3d": 0.21}}, "ground_state": {"method": "r²SCAN", "program": "our DFT code", "energy_above_hull_meV_per_atom": 55, "magnetic_order": "ferromagnetic"}, "notes_on_the_results": {"notes": ["Within 1.5 eV of the Fermi level the density of states, per eV and atom and averaged over about 0.1 eV, is highest (3.05) at −1.15 eV. Within 1.5 eV of the Fermi level it is lowest (0.50) at the upper end of that range."]}, "run_times": {"this_property": ["Our DFT code, r²SCAN single point with density of states (11 atoms, 847 k-points, 4,693-point k-mesh for the density of states, spin-polarised): 3.9 min on 16 vCPUs (AMD EPYC)."]}}